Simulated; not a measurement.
{"formula": "(NO2)BF4", "space_group": "P2_1/c", "property": "band gap", "method": {"name": "HSE06, without phonons or spin–orbit coupling, but for the values that name the coupling", "program": "dft", "known_error": "In our tests on crystals of molecules or rare-gas atoms, HSE06's gap was 2 to 4.6 eV narrower than our G₀W₀'s and 3.8 narrower than one measured band gap, though 0.3 above one edge of absorption."}, "notes": ["Coordinates of k are in the reciprocal axes of the conventional cell."], "values": {"band_gap_eV": 5.94, "gap_type": "direct", "valence_top_at": "zone-boundary point k = (0, 0.5, 0)", "conduction_bottom_at": "zone-boundary point k = (0, 0.5, 0)", "least_direct_gap_eV": 5.94, "band_gap_with_spin_orbit_eV": 5.93}, "structure": {"cell": {"a": 6.394, "b": 6.735, "c": 8.971, "beta": 102.97}, "sites": [["B", "4e", 0.2343, 0.1907, 0.4931], ["N", "4e", 0.2695, 0.7235, 0.2679], ["O", "4e", 0.1717, 0.6591, 0.3443], ["O", "4e", 0.3689, 0.7126, 0.6921], ["F", "4e", 0.0443, 0.2062, 0.9321], ["F", "4e", 0.2149, 0.0911, 0.6265], ["F", "4e", 0.276, 0.0545, 0.3852], ["F", "4e", 0.4037, 0.1728, 0.0295]], "relaxed_in": "r²SCAN+rVV10", "starting_structure": "a measured one from the Crystallography Open Database"}, "ground_state": {"method": "r²SCAN+rVV10", "program": "dft", "energy_above_hull_meV_per_atom": 0, "band_gap_eV": 4.17, "magnetic_order": "none"}, "notes_on_the_results": {"notes": ["The conduction bands are as low at the zone-boundary point k = (0.5, 0, 0), to within 0.01 eV.", "The gap with spin–orbit coupling is HSE06's, less the 0.01 eV that the coupling takes from the gap in r²SCAN on this structure."]}, "run_times": {"this_property": ["HSE06 single point with band energies (32 atoms, 18 k-points, bands at 7 k-points): 57 s on 16 vCPUs (AMD EPYC).", "r²SCAN single point (32 atoms, 24 k-points): 16 s on 4 vCPUs (Intel Xeon 6975P-C).", "r²SCAN single point (32 atoms, 96 k-points): 18 s on 16 vCPUs (Intel Xeon).", "r²SCAN single point with band energies, 2 runs (32 atoms, 24 k-points): 11 s (bands at 31 k-points) and 20 s (bands at 85 k-points) on 16 vCPUs (Intel Xeon).", "r²SCAN+SOC single point with band energies (32 atoms, 24 k-points, with a search for the band edges over many further k-points): 26 s on 16 vCPUs (Intel Xeon).", "Together these used 36 vCPU-minutes.", "Of these, the runs added for a study of the band edges with spin–orbit coupling (methods run: r²SCAN, r²SCAN+SOC) used 21 vCPU-minutes.", "A calculation may also rest on runs that weren't added for it."]}}